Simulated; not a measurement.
{"material": "amorphous SiO₂/largely crystalline HfO₂ with an oxide layer of 75% Zr and 25% Dy", "family": "dipole layers between amorphous silica and largely crystalline hafnia", "design": {"dopant": "Dy", "codopant": "Zr", "share": 75}, "added_cations_1e14_per_cm2": {"Dy": 1.81, "Zr": 5.44}, "method": "Learned potentials made this structure. NEP89 quenched the two films, and PET-MAD relaxed them, and then, with every mass set to 25 u, melted the middle of the stack at 5000 K, held it at 3200 K for 4.5 ps, cooled it to 1400 K in 9 ps and then to 100 K, and relaxed it. r²SCAN in our DFT code at 500 eV (PAW, Γ point, dipole correction) then relaxed it for up to 12 steps, towards 0.12 eV/Å. Atoms tagged 0 stayed where the potentials put them, and those tagged 2 moved as one body. The undoped stacks' and crystalline oxides' values were calculated beforehand in our DFT code, with the same PAW files. A threshold shift is the vacuum step of a blank, which is the same stack with a layer of HfO₂, less this stack's. The learned potential is poor for open 4f shells, so it melted Y in place of Dy, and only the DFT relaxation tells the two apart. There Dy is trivalent, with its 4f electrons held in the core, so their levels are left out of the gap.", "check_against_measurements": "This method missed its check: for six elements, differences between mean shifts were 0.32 V off, where 0.25 was allowed and predicting no change gives 0.44. That supports a large change's direction, and not its size. The other quantities are unchecked. Measured with Dy alone, in other stacks: about −0.25 V from a 1 nm cap, of which an unknown share reached the interface (Van Elshocht et al., Journal of Vacuum Science and Technology B 27, 209, 2009). No measured shift was compared for Zr.", "limits": "There is no silicon channel, gate metal or fixed charge, and the layer was put at the interface by hand. The potentials have no explicit long-range electrostatics. PET-MAD's energies favour large dipoles more than r²SCAN's do, so it probably exaggerates differences between layers. The slab's free faces can set its gap. The melt's height is fixed by an assumed volume for each oxide, which the added thickness mostly repeats.", "note": "This is one small glass. Its step scatters from glass to glass by 0.6 to 1.2 V, depending on the layer, so only the mean of many is a prediction. A state's shares are as our DFT code divides it among the atoms, and another division would give other shares.", "caution": "Some of these results are doubtful; see the notes after them.", "zero_of_the_shifts": "The blank only adds HfO₂ to HfO₂, which should shift nothing, yet its vacuum step lies 0.26 ± 0.05 V from that of the stack with no layer, for an unknown cause. So the zero of these shifts is unsure by about that much, and those from the blank were mostly more negative than the measured ones. This layer's mean shift is negative from the blank and positive from the stack with no layer, so the calculation doesn't show which way it moves a threshold.", "threshold_shift_of_all_cells_V": {"mean": -0.199, "standard_error": 0.063, "cells": 128, "mean_from_the_stack_with_no_layer": 0.065}, "r2SCAN": {"vacuum_step_hafnia_less_silica_eV": -1.163, "slab_gap_eV": 4.062, "highest_filled_state_shares": {"Si": 0.0, "O": 0.95, "Hf": 0.05, "Dy": 0.0, "Zr": 0.0}, "lowest_empty_state_shares": {"Si": 0.0, "O": 0.45, "Hf": 0.4, "Dy": 0.01, "Zr": 0.13}, "threshold_shift_V": -0.31, "largest_force_left_eV_per_angstrom": 0.103, "dopants": {"Dy": {"effective_coordination_number": 5.69, "oxygen_bond_angstrom": 2.275, "share_of_its_oxygens_on_Si": 0.17, "share_of_its_oxygens_on_Hf": 0.92}, "Zr": {"effective_coordination_number": 4.59, "oxygen_bond_angstrom": 2.033, "share_of_its_oxygens_on_Si": 0.28, "share_of_its_oxygens_on_Hf": 0.6}}, "Si_O_Si_bridges": 43, "oxygens_on_one_Si": 10, "O_O_bonds": 0}, "structure_from_the_learned_potentials": {"cell_angstrom": [10.5, 10.5, 29.0], "elements": "Si Si O O O O O Si O O Si O O O Si O O O Si O O Si Si O O O O Si O O O O Si O Si O Si O Si O O O O O Si O Si Si Si O O Si Si O O O O O O Si O O O O O Si O Si Si O Si O O O O Hf O Hf Hf Hf O O O O O O Hf Hf Hf O O O Hf Hf Hf O O O O O Hf O O O O Hf Hf O O Hf O Hf O O O Hf Hf O O O Hf Hf O O Hf O Hf Hf O Hf O Hf O O O O O O O O O O O O Dy Zr O O Zr O Dy Zr O Zr O O Zr O Zr O O O O O O O O", "tags": "00011101010000001100100100011011000111101101111110000000010110110001011022212212211211211212211211212222111122221212121212111122212211111111222211111111111111111111111", "positions_angstrom": [[7.484, 8.54, 6.09], [7.099, 0.85, 6.079], [1.597, 6.34, 5.748], [6.955, 1.987, 11.653], [4.834, 4.433, 11.835], [9.05, 7.5, 10.252], [4.735, 9.194, 8.757], [1.809, 8.947, 11.413], [6.748, 2.186, 5.212], [2.436, 10.279, 12.001], [2.865, 2.581, 6.215], [6.34, 3.605, 7.323], [8.898, 7.745, 6.137], [1.711, 3.65, 5.778], [1.023, 4.974, 6.39], [5.766, 0.5, 6.978], [4.379, 6.368, 13.608], [8.843, 3.054, 16.477], [5.43, 6.338, 5.854], [4.28, 2.982, 5.575], [4.998, 2.43, 10.084], [6.027, 9.98, 8.229], [9.657, 0.68, 7.909], [9.754, 2.772, 11.283], [5.428, 6.012, 7.469], [2.886, 7.628, 7.705], [1.308, 4.886, 7.992], [3.879, 4.95, 13.042], [0.878, 6.336, 10.631], [9.919, 5.189, 6.198], [6.595, 0.375, 9.463], [0.019, 6.006, 13.149], [6.574, 5.019, 8.106], [10.076, 2.051, 8.703], [5.82, 3.424, 5.782], [1.438, 3.269, 9.926], [5.917, 1.221, 10.672], [2.359, 5.097, 12.464], [1.281, 6.247, 12.19], [6.456, 7.503, 5.424], [5.038, 0.15, 11.489], [9.65, 4.738, 9.617], [7.07, 8.876, 7.638], [1.969, 7.719, 12.539], [4.933, 4.035, 10.276], [6.285, 4.753, 9.672], [9.085, 6.036, 13.934], [3.898, 0.079, 12.629], [9.294, 9.138, 10.477], [3.097, 2.569, 7.815], [2.08, 8.963, 5.619], [1.762, 10.338, 6.449], [2.645, 7.499, 6.1], [8.332, 1.097, 7.099], [2.472, 10.2, 7.893], [7.482, 9.965, 5.278], [10.321, 6.966, 8.148], [2.593, 8.56, 10.073], [4.007, 6.961, 5.411], [10.074, 6.346, 9.658], [3.469, 0.387, 16.041], [2.395, 1.121, 5.694], [9.384, 10.023, 9.078], [3.647, 4.568, 9.436], [0.201, 0.15, 6.778], [9.241, 6.435, 7.027], [7.943, 5.784, 7.718], [10.314, 3.216, 9.837], [3.154, 8.936, 8.627], [0.271, 9.221, 11.148], [2.396, 3.813, 8.746], [5.884, 4.93, 5.126], [5.736, 4.192, 21.857], [5.739, 7.693, 21.851], [8.264, 0.699, 22.052], [0.853, 7.775, 19.581], [8.261, 7.697, 22.048], [4.48, 0.692, 23.435], [0.173, 0.251, 19.423], [9.73, 4.195, 23.447], [3.01, 7.69, 22.042], [0.81, 6.557, 17.754], [7.058, 5.978, 20.141], [0.489, 0.706, 21.853], [9.603, 8.897, 19.821], [9.183, 4.362, 18.784], [4.481, 4.191, 23.44], [8.306, 2.344, 18.358], [2.517, 5.656, 17.959], [5.77, 2.445, 23.814], [4.206, 0.214, 18.529], [0.486, 4.193, 21.864], [9.73, 7.696, 23.436], [7.791, 7.88, 19.572], [2.961, 2.214, 18.604], [3.33, 2.438, 23.869], [8.748, 7.066, 17.949], [1.548, 5.855, 20.119], [0.522, 9.447, 23.798], [4.238, 9.343, 13.611], [1.898, 9.443, 22.33], [0.488, 7.692, 21.853], [3.014, 0.696, 22.044], [3.331, 9.441, 23.856], [8.807, 1.425, 13.925], [8.331, 5.261, 17.164], [5.875, 4.24, 19.726], [6.748, 0.965, 17.924], [8.58, 5.951, 23.868], [9.733, 0.697, 23.438], [5.741, 0.703, 21.855], [1.894, 2.443, 22.343], [1.618, 3.868, 18.24], [5.769, 9.444, 23.802], [1.671, 0.785, 18.1], [7.146, 5.945, 22.34], [2.681, 9.524, 17.421], [8.261, 4.196, 22.06], [3.658, 6.072, 16.312], [3.331, 5.946, 23.866], [5.098, 7.144, 17.597], [7.148, 9.447, 22.339], [1.798, 2.435, 20.266], [9.759, 9.837, 15.167], [5.778, 0.724, 19.706], [7.065, 2.435, 20.156], [4.479, 7.69, 23.43], [1.894, 5.94, 22.342], [8.583, 9.446, 23.866], [3.135, 2.12, 15.084], [0.52, 5.948, 23.814], [7.146, 2.447, 22.345], [4.58, 8.656, 16.323], [1.149, 2.017, 15.248], [1.712, 9.475, 20.214], [5.475, 2.045, 15.527], [4.613, 2.58, 19.689], [7.004, 9.668, 20.277], [6.407, 8.359, 18.276], [4.518, 5.387, 18.748], [8.582, 2.445, 23.874], [5.77, 5.944, 23.807], [0.522, 2.442, 23.817], [3.01, 4.192, 22.058], [5.243, 4.211, 16.094], [8.375, 2.854, 12.638], [6.777, 3.869, 17.922], [3.876, 3.946, 14.307], [5.608, 0.273, 16.287], [8.234, 4.746, 13.423], [10.292, 7.945, 16.298], [3.578, 7.855, 14.692], [0.706, 9.094, 17.936], [8.329, 9.623, 13.742], [3.716, 1.484, 13.335], [9.421, 5.852, 15.541], [0.357, 3.91, 19.803], [1.937, 8.419, 15.705], [9.884, 1.389, 15.741], [3.56, 3.159, 16.921], [8.333, 9.664, 11.674], [3.133, 7.727, 18.439], [8.558, 7.579, 13.883], [6.496, 6.012, 16.571], [9.786, 2.09, 19.774], [6.823, 9.982, 14.917], [9.479, 0.754, 17.682]]}, "structure_after_r2SCAN": {"cell_angstrom": [10.5, 10.5, 29.0], "elements": "Si Si O O O O O Si O O Si O O O Si O O O Si O O Si Si O O O O Si O O O O Si O Si O Si O Si O O O O O Si O Si Si Si O O Si Si O O O O O O Si O O O O O Si O Si Si O Si O O O O Hf O Hf Hf Hf O O O O O O Hf Hf Hf O O O Hf Hf Hf O O O O O Hf O O O O Hf Hf O O Hf O Hf O O O Hf Hf O O O Hf Hf O O Hf O Hf Hf O Hf O Hf O O O O O O O O O O O O Dy Zr O O Zr O Dy Zr O Zr O O Zr O Zr O O O O O O O O", "tags": "00011101010000001100100100011011000111101101111110000000010110110001011022212212211211211212211211212222111122221212121212111122212211111111222211111111111111111111111", "positions_angstrom": [[7.484, 8.54, 6.09], [7.099, 0.85, 6.079], [1.597, 6.34, 5.748], [6.966, 1.909, 11.685], [4.93, 4.38, 11.786], [9.149, 7.484, 10.281], [4.735, 9.194, 8.757], [1.824, 8.959, 11.452], [6.748, 2.186, 5.212], [2.472, 10.237, 12.142], [2.865, 2.581, 6.215], [6.34, 3.605, 7.323], [8.898, 7.745, 6.137], [1.711, 3.65, 5.778], [1.023, 4.974, 6.39], [5.766, 0.5, 6.978], [4.57, 6.429, 13.419], [9.24, 3.001, 16.309], [5.43, 6.338, 5.854], [4.28, 2.982, 5.575], [5.074, 2.418, 10.011], [6.027, 9.98, 8.229], [9.657, 0.68, 7.909], [9.729, 2.779, 11.277], [5.428, 6.012, 7.469], [2.886, 7.628, 7.705], [1.308, 4.886, 7.992], [4.024, 4.994, 12.966], [1.012, 6.299, 10.52], [9.919, 5.189, 6.198], [6.655, 0.368, 9.432], [0.04, 5.816, 12.908], [6.574, 5.019, 8.106], [10.076, 2.051, 8.703], [5.82, 3.424, 5.782], [1.443, 3.256, 9.93], [5.954, 1.202, 10.635], [2.487, 5.1, 12.44], [1.368, 6.194, 12.092], [6.456, 7.503, 5.424], [4.986, 0.125, 11.326], [9.674, 4.736, 9.615], [7.07, 8.876, 7.638], [1.952, 7.681, 12.504], [4.974, 4.009, 10.228], [6.316, 4.759, 9.664], [9.219, 5.973, 13.85], [3.99, 0.088, 12.587], [9.342, 9.13, 10.457], [3.097, 2.569, 7.815], [2.08, 8.963, 5.619], [1.762, 10.338, 6.449], [2.645, 7.499, 6.1], [8.332, 1.097, 7.099], [2.472, 10.2, 7.893], [7.482, 9.965, 5.278], [10.321, 6.966, 8.148], [2.593, 8.624, 10.087], [4.007, 6.961, 5.411], [10.139, 6.328, 9.65], [3.844, 0.484, 15.982], [2.395, 1.121, 5.694], [9.423, 9.999, 9.053], [3.664, 4.547, 9.43], [0.201, 0.15, 6.778], [9.241, 6.435, 7.027], [7.943, 5.784, 7.718], [10.317, 3.211, 9.838], [3.154, 8.936, 8.627], [0.29, 9.283, 11.19], [2.396, 3.808, 8.748], [5.884, 4.93, 5.126], [6.274, 4.193, 21.702], [6.277, 7.693, 21.696], [8.802, 0.699, 21.896], [1.408, 7.75, 19.424], [8.799, 7.698, 21.893], [5.018, 0.693, 23.28], [0.611, 0.203, 19.295], [10.268, 4.195, 23.292], [3.548, 7.69, 21.887], [1.285, 6.518, 17.579], [7.565, 5.964, 19.978], [1.027, 0.706, 21.698], [10.105, 8.865, 19.703], [9.643, 4.34, 18.622], [5.019, 4.191, 23.285], [8.776, 2.342, 18.204], [2.964, 5.577, 17.811], [6.308, 2.445, 23.659], [4.683, 0.216, 18.399], [1.023, 4.193, 21.708], [10.268, 7.696, 23.28], [8.274, 7.888, 19.444], [3.428, 2.214, 18.475], [3.868, 2.439, 23.714], [9.206, 7.088, 17.812], [2.055, 5.82, 19.947], [1.059, 9.448, 23.642], [4.48, 9.41, 13.57], [2.436, 9.444, 22.175], [1.026, 7.692, 21.698], [3.552, 0.696, 21.889], [3.869, 9.441, 23.7], [9.02, 1.349, 13.84], [8.732, 5.286, 17.063], [6.338, 4.243, 19.574], [7.184, 1.004, 17.769], [9.118, 5.951, 23.713], [10.271, 0.697, 23.283], [6.278, 0.703, 21.7], [2.432, 2.443, 22.188], [2.014, 3.818, 18.077], [6.307, 9.444, 23.647], [2.117, 0.787, 18.021], [7.684, 5.946, 22.185], [3.108, 9.548, 17.344], [8.799, 4.196, 21.905], [4.131, 6.119, 16.191], [3.869, 5.946, 23.711], [5.512, 7.167, 17.538], [7.686, 9.448, 22.184], [2.318, 2.484, 20.128], [10.093, 9.762, 15.007], [6.266, 0.733, 19.566], [7.56, 2.44, 20.005], [5.016, 7.69, 23.275], [2.431, 5.94, 22.187], [9.12, 9.446, 23.711], [3.454, 2.191, 15.002], [1.058, 5.948, 23.659], [7.684, 2.447, 22.19], [4.97, 8.712, 16.284], [1.49, 2.009, 15.145], [2.22, 9.48, 20.049], [5.862, 2.095, 15.335], [5.096, 2.577, 19.544], [7.537, 9.701, 20.122], [6.846, 8.357, 18.193], [4.953, 5.415, 18.67], [9.12, 2.446, 23.719], [6.307, 5.944, 23.652], [1.06, 2.443, 23.662], [3.548, 4.192, 21.902], [5.68, 4.252, 15.902], [8.392, 2.789, 12.673], [7.213, 3.878, 17.77], [4.112, 4.033, 14.259], [5.965, 0.341, 16.194], [8.254, 4.685, 13.527], [10.717, 7.932, 16.184], [3.972, 7.874, 14.665], [1.137, 9.084, 17.805], [8.577, 9.557, 13.654], [3.905, 1.535, 13.231], [9.76, 5.865, 15.41], [0.805, 3.883, 19.668], [2.338, 8.453, 15.61], [10.228, 1.323, 15.578], [4.006, 3.265, 16.832], [8.346, 9.655, 11.615], [3.518, 7.72, 18.352], [8.701, 7.508, 13.749], [6.904, 6.057, 16.492], [10.276, 2.071, 19.616], [7.123, 9.939, 14.864], [9.912, 0.721, 17.538]]}, "notes_on_the_results": {"known_limit": "Where our DFT code holds a lanthanide's 4f shell in the core, it uses pslibrary's PAW files with an added f projector. That projector was set by agreement with VASP, so a repeat in VASP isn't wholly independent. "}, "run_times": ["melt and quench of 2 cells with the learned potential PET-MAD, 64 runs (167 atoms): 2,020 to 5,222 s each on 4 vCPUs (AMD EPYC, Intel Xeon).", "r²SCAN relaxation in our DFT code, 128 runs (167 atoms): 122 to 805 s each on 16 vCPUs (AMD EPYC, Intel Xeon).", "HSE06 single point in our DFT code, 4 runs (167 atoms): 458 to 646 s each on 16 vCPUs (AMD EPYC)."]}